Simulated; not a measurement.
{"material": "amorphous Nb₀.₈Y₀.₂O₂.₃ on Si", "family": "amorphous insulators on silicon, germanium and other cubic channels", "design": {"channel": "Si", "host": "Nb", "guest": "Y", "share": 0.2, "nitrogen": 0}, "what": "one periodic stack of amorphous Nb₀.₈Y₀.₂O₂.₃ and Si(001), with two interfaces", "formula": "Nb27Y7O94Si88", "method": "A stack is periodic, with two abrupt interfaces on Si(001), and has no native oxide, interlayer, hydrogen or fixed charge. The insulator has just enough extra anions to take the electrons of the faces' cut bonds. The insulator was melted and quenched between the faces by the learned potential PET-MAD, with every mass set to 25 u, under restraints that keep the channel whole, its back bonds free of anions, the anions apart and the film unpolarised. Then r²SCAN relaxed it for up to about eight steps at one k-point, with the channel's inner planes held, and lined up the two sides by the potentials at their atoms. The insulator's edges are medians over 6 cells of the glass alone, which PET-MAD quenched and r²SCAN relaxed. They are from PBE0 with 1/ε∞ of exact exchange, in one snapshot of PET-MAD's zero-point and 300 K vibrations. The channel's edges are HSE06's at r²SCAN's lattice, with the valence edge raised as spin–orbit coupling raises r²SCAN's. The code is our DFT code, but for the channel's lattice and spin–orbit shift and the glass's ε∞, which are VASP's.", "check_against_measurements": {"summary": "This method failed its check, against internal photoemission from one group on 12 channels and photoemission from seven groups on silicon. Between channels, a change in the insulator's conduction edge over the channel's valence edge was 0.68 eV off (root mean square), where 0.5 was allowed and predicting no change gives 0.70. A change of insulator was 0.69 eV off for electrons, against 0.64, and 0.87 for holes, against 0.92. Without silica, both were about twice as far off as predicting no change. Against internal photoemission, the conduction edges of insulators other than silica lay 0.5 eV too low on silicon, on average, and 0.5 eV too high on germanium. Barriers for holes were 0.7 eV too high on average, and Al₂O₃'s and HfO₂'s on silicon 0.9 to 2.3 eV too high. Nine of the alloy channels weren't compared, SiGe among them. The channel's gap, which the barrier for electrons subtracts, is unchecked, as are the density, the permittivity and the bonds.", "properties": {}}, "caveats": ["The potential feels no long-range field, and it sets where the ions near the interface end up, and so the interface's dipole. Melting eight pairs again in r²SCAN moved their mean barriers by up to 0.7 eV, and the standard errors leave that out.", "A stack has a gap if r²SCAN gives it over 0.3 eV at its one k-point. The others are averaged in, and the mean is unsound if they are the majority.", "By our own rule, a cell is partly crystallised if its cations' strongest Bragg peak is over half a perfect crystal's. Glassy ones have 0.15 to 0.4 of it, and some lie between.", "The hybrid's gaps of these glasses can miss those of real films by about 2 eV either way. Silica's is 9.9 eV against a measured 8.9 (Afanas'ev and Stesmans, 2000)."], "this_stack": {"electron_barrier_ev": null, "hole_barrier_ev": null, "r2scan_gap_at_one_k_point_ev": 0.011}, "mean_of_all_stacks": {"electron_barrier_ev": null, "hole_barrier_ev": null, "percent_with_a_gap": 30.0}, "partly_crystallised": false, "strongest_bragg_peak_of_the_cations": 0.215, "mean_atom_of_the_channel_faces": {"bonds_to_insulator_anions": 2.062, "bonds_to_insulator_cations": 0.0, "bonds_along_the_face": 0.0, "share_with_under_four_bonds": 0.0}, "largest_force_left_ev_angstrom": 0.299, "quench_ps": 13.8, "structure_from_learned_potential": {"lattice_angstrom": [[10.88, 0.0, 0.0], [0.0, 10.88, 0.0], [0.0, 0.0, 37.269]], "sites_fractional": [["Si", 0.0123, 0.0385, 0.3665], ["Si", 0.2132, 0.2513, 0.3698], ["Si", 0.9769, 0.477, 0.3652], ["Si", 0.2722, 0.772, 0.3651], ["Si", 0.4823, 0.9739, 0.3667], ["Si", 0.7752, 0.2668, 0.3667], ["Si", 0.4977, 0.5357, 0.3698], ["Si", 0.7105, 0.7368, 0.3665], ["Si", 0.1172, 0.3767, 0.3265], ["Si", 0.3702, 0.1328, 0.3353], ["Si", 0.1207, 0.883, 0.3325], ["Si", 0.373, 0.632, 0.3265], ["Si", 0.6163, 0.379, 0.3353], ["Si", 0.8762, 0.1339, 0.3258], ["Si", 0.6154, 0.8733, 0.3258], ["Si", 0.8662, 0.6286, 0.3325], ["Si", 0.0007, 0.2515, 0.2895], ["Si", 0.2507, 0.0043, 0.2948], ["Si", 0.9979, 0.7515, 0.2951], ["Si", 0.2489, 0.5007, 0.2921], ["Si", 0.4982, 0.2512, 0.2958], ["Si", 0.7495, 0.0001, 0.2923], ["Si", 0.4982, 0.7489, 0.2894], ["Si", 0.7452, 0.4988, 0.2948], ["Si", 0.125, 0.125, 0.2554], ["Si", 0.375, 0.375, 0.2554], ["Si", 0.125, 0.625, 0.2554], ["Si", 0.375, 0.875, 0.2554], ["Si", 0.625, 0.125, 0.2554], ["Si", 0.875, 0.375, 0.2554], ["Si", 0.625, 0.625, 0.2554], ["Si", 0.875, 0.875, 0.2554], ["Si", 0.0, 0.0, 0.2189], ["Si", 0.25, 0.25, 0.2189], ["Si", 0.0, 0.5, 0.2189], ["Si", 0.25, 0.75, 0.2189], ["Si", 0.5, 0.0, 0.2189], ["Si", 0.75, 0.25, 0.2189], ["Si", 0.5, 0.5, 0.2189], ["Si", 0.75, 0.75, 0.2189], ["Si", 0.125, 0.375, 0.1825], ["Si", 0.375, 0.125, 0.1825], ["Si", 0.125, 0.875, 0.1825], ["Si", 0.375, 0.625, 0.1825], ["Si", 0.625, 0.375, 0.1825], ["Si", 0.875, 0.125, 0.1825], ["Si", 0.625, 0.875, 0.1825], ["Si", 0.875, 0.625, 0.1825], ["Si", 0.0, 0.25, 0.146], ["Si", 0.25, 0.0, 0.146], ["Si", 0.0, 0.75, 0.146], ["Si", 0.25, 0.5, 0.146], ["Si", 0.5, 0.25, 0.146], ["Si", 0.75, 0.0, 0.146], ["Si", 0.5, 0.75, 0.146], ["Si", 0.75, 0.5, 0.146], ["Si", 0.125, 0.125, 0.1095], ["Si", 0.375, 0.375, 0.1095], ["Si", 0.125, 0.625, 0.1095], ["Si", 0.375, 0.875, 0.1095], ["Si", 0.625, 0.125, 0.1095], ["Si", 0.875, 0.375, 0.1095], ["Si", 0.625, 0.625, 0.1095], ["Si", 0.875, 0.875, 0.1095], ["Si", 0.9978, 0.0088, 0.0718], ["Si", 0.2495, 0.249, 0.072], ["Si", 0.9992, 0.503, 0.0724], ["Si", 0.248, 0.7495, 0.0732], ["Si", 0.4989, 0.0046, 0.0706], ["Si", 0.7516, 0.2484, 0.0721], ["Si", 0.4907, 0.5066, 0.0741], ["Si", 0.747, 0.7558, 0.0726], ["Si", 0.1285, 0.3808, 0.0367], ["Si", 0.3702, 0.1279, 0.0324], ["Si", 0.1227, 0.8751, 0.038], ["Si", 0.3753, 0.6353, 0.035], ["Si", 0.6113, 0.3721, 0.041], ["Si", 0.884, 0.1403, 0.0319], ["Si", 0.6277, 0.8822, 0.0338], ["Si", 0.8731, 0.6296, 0.0367], ["Si", 0.0121, 0.2814, 0.9923], ["Si", 0.2684, 0.9667, 0.0003], ["Si", 0.9793, 0.7761, 0.0004], ["Si", 0.2705, 0.486, 0.0006], ["Si", 0.4789, 0.2796, 0.9976], ["Si", 0.7776, 0.9888, 0.9982], ["Si", 0.5089, 0.7497, 0.9963], ["Si", 0.7085, 0.5252, 0.0095], ["Nb", 0.874, 0.0509, 0.8229], ["Nb", 0.6624, 0.6155, 0.8241], ["O", 0.6105, 0.6119, 0.7775], ["O", 0.1731, 0.662, 0.5733], ["O", 0.9533, 0.8507, 0.6822], ["O", 0.5125, 0.6499, 0.6916], ["O", 0.5556, 0.0163, 0.9003], ["O", 0.339, 0.6197, 0.7639], ["O", 0.3896, 0.8839, 0.9902], ["O", 0.7316, 0.5924, 0.6724], ["Nb", 0.5849, 0.9111, 0.8597], ["Nb", 0.4705, 0.2257, 0.9096], ["O", 0.6644, 0.1279, 0.7061], ["Y", 0.7803, 0.1096, 0.9095], ["O", 0.1693, 0.9378, 0.7944], ["O", 0.9835, 0.9252, 0.8353], ["Y", 0.3918, 0.9049, 0.9279], ["O", 0.9613, 0.5688, 0.9108], ["O", 0.7455, 0.1784, 0.4001], ["O", 0.86, 0.1946, 0.8517], ["O", 0.6437, 0.3697, 0.7336], ["Nb", 0.7402, 0.3284, 0.8513], ["O", 0.6898, 0.7759, 0.8389], ["O", 0.0434, 0.4104, 0.84], ["O", 0.1116, 0.8414, 0.5345], ["O", 0.621, 0.9258, 0.7479], ["O", 0.8599, 0.6205, 0.7978], ["Y", 0.0935, 0.655, 0.5194], ["O", 0.2053, 0.5349, 0.9635], ["O", 0.4196, 0.3832, 0.9044], ["O", 0.0587, 0.5185, 0.4001], ["Nb", 0.2247, 0.5241, 0.4189], ["O", 0.4235, 0.1776, 0.8549], ["O", 0.7804, 0.4988, 0.8503], ["O", 0.4601, 0.8179, 0.6398], ["O", 0.8783, 0.8794, 0.9889], ["O", 0.1371, 0.7622, 0.7326], ["Nb", 0.4899, 0.9939, 0.7662], ["O", 0.1541, 0.2399, 0.8923], ["O", 0.7524, 0.9926, 0.8589], ["O", 0.744, 0.4439, 0.9749], ["Y", 0.4979, 0.5996, 0.9089], ["O", 0.6468, 0.2608, 0.6511], ["O", 0.9838, 0.0613, 0.9145], ["O", 0.8748, 0.3749, 0.3781], ["O", 0.8918, 0.378, 0.667], ["O", 0.9267, 0.9973, 0.3994], ["O", 0.9137, 0.6423, 0.5503], ["O", 0.232, 0.3458, 0.4038], ["Nb", 0.7987, 0.2277, 0.6788], ["O", 0.9583, 0.3781, 0.9638], ["O", 0.1704, 0.2288, 0.7335], ["O", 0.711, 0.7184, 0.61], ["Nb", 0.3296, 0.9298, 0.6404], ["O", 0.3765, 0.387, 0.9882], ["O", 0.0798, 0.7416, 0.8766], ["O", 0.3181, 0.1372, 0.7801], ["O", 0.6099, 0.632, 0.3797], ["O", 0.5344, 0.2384, 0.9585], ["Nb", 0.1361, 0.0822, 0.7688], ["Nb", 0.6066, 0.7338, 0.6592], ["O", 0.09, 0.6901, 0.7987], ["O", 0.1944, 0.5244, 0.8886], ["Nb", 0.3368, 0.2426, 0.7341], ["O", 0.0578, 0.0043, 0.7292], ["O", 0.8271, 0.3312, 0.9019], ["O", 0.207, 0.9745, 0.9593], ["Nb", 0.7495, 0.9994, 0.4145], ["O", 0.7929, 0.061, 0.7796], ["O", 0.6851, 0.8549, 0.6809], ["Y", 0.9751, 0.5919, 0.8488], ["O", 0.2863, 0.7766, 0.8279], ["O", 0.7348, 0.0487, 0.9612], ["O", 0.2104, 0.9674, 0.8835], ["O", 0.2301, 0.6894, 0.3997], ["O", 0.8556, 0.2231, 0.7282], ["O", 0.2698, 0.9446, 0.5926], ["O", 0.5754, 0.3564, 0.8274], ["Nb", 0.7141, 0.2447, 0.7592], ["Nb", 0.1491, 0.8668, 0.8489], ["O", 0.2463, 0.992, 0.6812], ["O", 0.19, 0.558, 0.4666], ["Y", 0.8103, 0.9637, 0.7178], ["Nb", 0.4372, 0.2658, 0.8148], ["Nb", 0.1395, 0.102, 0.9264], ["O", 0.5299, 0.5824, 0.851], ["O", 0.5025, 0.7444, 0.952], ["Nb", 0.1414, 0.8243, 0.5834], ["O", 0.1169, 0.1393, 0.3798], ["O", 0.301, 0.3696, 0.8272], ["Nb", 0.832, 0.469, 0.9311], ["O", 0.9514, 0.5832, 0.7205], ["O", 0.2745, 0.7333, 0.9218], ["O", 0.3405, 0.124, 0.9238], ["O", 0.0441, 0.7287, 0.9634], ["O", 0.8842, 0.83, 0.7563], ["O", 0.6127, 0.631, 0.9987], ["O", 0.5585, 0.1699, 0.7796], ["Nb", 0.8879, 0.5447, 0.6751], ["O", 0.7516, 0.8222, 0.3994], ["O", 0.7549, 0.9936, 0.46], ["O", 0.6919, 0.5537, 0.9157], ["Y", 0.5027, 0.5284, 0.7381], ["Nb", 0.8733, 0.7021, 0.5951], ["O", 0.3666, 0.8742, 0.7558], ["Nb", 0.184, 0.3779, 0.8644], ["Nb", 0.2598, 0.7549, 0.7776], ["O", 0.5043, 0.9596, 0.8177], ["Nb", 0.9602, 0.688, 0.7634], ["O", 0.3973, 0.3667, 0.7624], ["O", 0.0222, 0.1412, 0.7992], ["O", 0.4874, 0.7958, 0.8824], ["O", 0.6354, 0.2377, 0.8842], ["O", 0.9706, 0.8438, 0.5978], ["O", 0.1812, 0.814, 0.6446], ["Nb", 0.1106, 0.8734, 0.6939], ["O", 0.7816, 0.3174, 0.7988], ["O", 0.8678, 0.0913, 0.6645], ["O", 0.1048, 0.1922, 0.9687], ["O", 0.5706, 0.0034, 0.4001], ["Nb", 0.5205, 0.1757, 0.6758], ["O", 0.4031, 0.5166, 0.4038], ["O", 0.3741, 0.8742, 0.3781], ["O", 0.9524, 0.608, 0.6313], ["Nb", 0.1378, 0.6424, 0.9281], ["O", 0.4463, 0.0719, 0.643], ["O", 0.4095, 0.3032, 0.6888], ["O", 0.4374, 0.0976, 0.7205]]}, "structure_after_r2scan": {"lattice_angstrom": [[10.88, 0.0, 0.0], [0.0, 10.88, 0.0], [0.0, 0.0, 37.269]], "sites_fractional": [["Si", 0.0118, 0.035, 0.3662], ["Si", 0.2147, 0.2437, 0.3669], ["Si", 0.9793, 0.4729, 0.3638], ["Si", 0.2755, 0.7684, 0.3645], ["Si", 0.4827, 0.9715, 0.3661], ["Si", 0.7769, 0.2656, 0.3659], ["Si", 0.5041, 0.5335, 0.3674], ["Si", 0.7131, 0.7365, 0.3664], ["Si", 0.1181, 0.3734, 0.3251], ["Si", 0.372, 0.1292, 0.3342], ["Si", 0.1211, 0.8794, 0.3327], ["Si", 0.3753, 0.6307, 0.3255], ["Si", 0.6192, 0.3772, 0.3343], ["Si", 0.8764, 0.1313, 0.3255], ["Si", 0.6174, 0.8724, 0.3257], ["Si", 0.8687, 0.6282, 0.3326], ["Si", 0.9992, 0.2494, 0.2891], ["Si", 0.2499, 0.002, 0.2947], ["Si", 0.9985, 0.7506, 0.2948], ["Si", 0.2492, 0.5001, 0.2917], ["Si", 0.4989, 0.2504, 0.2952], ["Si", 0.7493, 0.9995, 0.292], ["Si", 0.4994, 0.7496, 0.2893], ["Si", 0.7468, 0.4992, 0.2947], ["Si", 0.125, 0.125, 0.2554], ["Si", 0.375, 0.375, 0.2554], ["Si", 0.125, 0.625, 0.2554], ["Si", 0.375, 0.875, 0.2554], ["Si", 0.625, 0.125, 0.2554], ["Si", 0.875, 0.375, 0.2554], ["Si", 0.625, 0.625, 0.2554], ["Si", 0.875, 0.875, 0.2554], ["Si", 0.0, 0.0, 0.2189], ["Si", 0.25, 0.25, 0.2189], ["Si", 0.0, 0.5, 0.2189], ["Si", 0.25, 0.75, 0.2189], ["Si", 0.5, 0.0, 0.2189], ["Si", 0.75, 0.25, 0.2189], ["Si", 0.5, 0.5, 0.2189], ["Si", 0.75, 0.75, 0.2189], ["Si", 0.125, 0.375, 0.1825], ["Si", 0.375, 0.125, 0.1825], ["Si", 0.125, 0.875, 0.1825], ["Si", 0.375, 0.625, 0.1825], ["Si", 0.625, 0.375, 0.1825], ["Si", 0.875, 0.125, 0.1825], ["Si", 0.625, 0.875, 0.1825], ["Si", 0.875, 0.625, 0.1825], ["Si", 0.0, 0.25, 0.146], ["Si", 0.25, 0.0, 0.146], ["Si", 0.0, 0.75, 0.146], ["Si", 0.25, 0.5, 0.146], ["Si", 0.5, 0.25, 0.146], ["Si", 0.75, 0.0, 0.146], ["Si", 0.5, 0.75, 0.146], ["Si", 0.75, 0.5, 0.146], ["Si", 0.125, 0.125, 0.1095], ["Si", 0.375, 0.375, 0.1095], ["Si", 0.125, 0.625, 0.1095], ["Si", 0.375, 0.875, 0.1095], ["Si", 0.625, 0.125, 0.1095], ["Si", 0.875, 0.375, 0.1095], ["Si", 0.625, 0.625, 0.1095], ["Si", 0.875, 0.875, 0.1095], ["Si", 0.0036, 0.0006, 0.0723], ["Si", 0.251, 0.2451, 0.0715], ["Si", 0.0038, 0.4973, 0.073], ["Si", 0.252, 0.7443, 0.0732], ["Si", 0.5023, 0.9997, 0.0705], ["Si", 0.755, 0.244, 0.0721], ["Si", 0.497, 0.4988, 0.0732], ["Si", 0.748, 0.7558, 0.0741], ["Si", 0.1229, 0.3688, 0.0351], ["Si", 0.3739, 0.1213, 0.0318], ["Si", 0.1277, 0.8677, 0.0371], ["Si", 0.3751, 0.624, 0.0349], ["Si", 0.6216, 0.3674, 0.0384], ["Si", 0.8839, 0.1239, 0.0334], ["Si", 0.6267, 0.8713, 0.0336], ["Si", 0.8799, 0.632, 0.0408], ["Si", 0.0111, 0.2451, 0.9937], ["Si", 0.2801, 0.9532, 0.0004], ["Si", 0.9812, 0.7668, 0.0009], ["Si", 0.2696, 0.4733, 0.0013], ["Si", 0.4816, 0.2744, 0.9978], ["Si", 0.7781, 0.9755, 0.9995], ["Si", 0.512, 0.7318, 0.9968], ["Si", 0.7255, 0.5281, 0.0119], ["Nb", 0.8856, 0.0146, 0.8214], ["Nb", 0.6821, 0.5702, 0.8264], ["O", 0.6317, 0.5716, 0.7797], ["O", 0.1974, 0.624, 0.5632], ["O", 0.9874, 0.7968, 0.6823], ["O", 0.5495, 0.5923, 0.6909], ["O", 0.5776, 0.9648, 0.9005], ["O", 0.3632, 0.5826, 0.7686], ["O", 0.4006, 0.8699, 0.9892], ["O", 0.7701, 0.54, 0.6717], ["Nb", 0.5988, 0.863, 0.8603], ["Nb", 0.4771, 0.2009, 0.91], ["O", 0.693, 0.0809, 0.7084], ["Y", 0.7891, 0.0684, 0.9096], ["O", 0.1851, 0.8979, 0.7976], ["O", 0.9946, 0.8927, 0.8352], ["Y", 0.3979, 0.8723, 0.9275], ["O", 0.9604, 0.5294, 0.9111], ["O", 0.7449, 0.1792, 0.3996], ["O", 0.8741, 0.1537, 0.8522], ["O", 0.6524, 0.3272, 0.7356], ["Nb", 0.7513, 0.2846, 0.8531], ["O", 0.7116, 0.7267, 0.8445], ["O", 0.0748, 0.364, 0.8404], ["O", 0.1267, 0.7999, 0.5222], ["O", 0.6379, 0.8741, 0.7485], ["O", 0.8819, 0.5664, 0.7984], ["Y", 0.1048, 0.6065, 0.5102], ["O", 0.2012, 0.5147, 0.9633], ["O", 0.404, 0.349, 0.8998], ["O", 0.0657, 0.5118, 0.398], ["Nb", 0.2341, 0.5119, 0.4151], ["O", 0.4305, 0.1375, 0.8541], ["O", 0.7982, 0.4529, 0.852], ["O", 0.4921, 0.7567, 0.6383], ["O", 0.8804, 0.869, 0.9882], ["O", 0.1561, 0.7144, 0.738], ["Nb", 0.5098, 0.9474, 0.767], ["O", 0.1716, 0.2134, 0.8953], ["O", 0.7613, 0.955, 0.8545], ["O", 0.807, 0.48, 0.9785], ["Y", 0.5004, 0.5629, 0.9107], ["O", 0.6776, 0.1962, 0.6508], ["O", 0.9938, 0.0314, 0.9167], ["O", 0.8773, 0.3724, 0.3777], ["O", 0.924, 0.3213, 0.6637], ["O", 0.927, 0.9968, 0.3996], ["O", 0.9375, 0.5892, 0.5474], ["O", 0.24, 0.3367, 0.4009], ["Nb", 0.8298, 0.1772, 0.6791], ["O", 0.9416, 0.3092, 0.9604], ["O", 0.1897, 0.1785, 0.7312], ["O", 0.7438, 0.6633, 0.6102], ["Nb", 0.3506, 0.8601, 0.6422], ["O", 0.38, 0.3812, 0.9869], ["O", 0.0751, 0.7111, 0.8776], ["O", 0.3377, 0.0965, 0.7793], ["O", 0.6126, 0.631, 0.3791], ["O", 0.5357, 0.2351, 0.9576], ["Nb", 0.1552, 0.0398, 0.7697], ["Nb", 0.6384, 0.6798, 0.6577], ["O", 0.1079, 0.6394, 0.8008], ["O", 0.1932, 0.5009, 0.8874], ["Nb", 0.3553, 0.1943, 0.7308], ["O", 0.0803, 0.9543, 0.7318], ["O", 0.8303, 0.2827, 0.9018], ["O", 0.2171, 0.9491, 0.9591], ["Nb", 0.7481, 0.0003, 0.4138], ["O", 0.8162, 0.018, 0.7759], ["O", 0.7122, 0.803, 0.6802], ["Y", 0.9983, 0.5428, 0.8496], ["O", 0.2939, 0.7363, 0.8323], ["O", 0.7348, 0.0359, 0.9622], ["O", 0.216, 0.9386, 0.8843], ["O", 0.2367, 0.6815, 0.3987], ["O", 0.8748, 0.2026, 0.728], ["O", 0.2881, 0.8792, 0.5948], ["O", 0.5891, 0.3111, 0.8268], ["Nb", 0.7306, 0.2026, 0.7589], ["Nb", 0.1568, 0.8328, 0.8511], ["O", 0.2601, 0.9491, 0.6781], ["O", 0.2031, 0.5313, 0.4641], ["Y", 0.8312, 0.9085, 0.7185], ["Nb", 0.4479, 0.2233, 0.8139], ["Nb", 0.1466, 0.0774, 0.9286], ["O", 0.5487, 0.5376, 0.8526], ["O", 0.4996, 0.7147, 0.9521], ["Nb", 0.1636, 0.7851, 0.5699], ["O", 0.1173, 0.1355, 0.3788], ["O", 0.323, 0.3375, 0.8261], ["Nb", 0.8378, 0.4273, 0.9319], ["O", 0.9831, 0.5281, 0.7202], ["O", 0.2687, 0.7113, 0.9218], ["O", 0.3604, 0.0892, 0.9241], ["O", 0.0395, 0.7107, 0.9632], ["O", 0.9014, 0.7701, 0.7554], ["O", 0.6208, 0.6188, 0.9977], ["O", 0.5781, 0.1218, 0.7798], ["Nb", 0.925, 0.4896, 0.6734], ["O", 0.7515, 0.821, 0.3999], ["O", 0.7494, 0.9996, 0.4595], ["O", 0.6793, 0.4809, 0.9184], ["Y", 0.5221, 0.4893, 0.7403], ["Nb", 0.9035, 0.6487, 0.5924], ["O", 0.3776, 0.8354, 0.7575], ["Nb", 0.2144, 0.3477, 0.8667], ["Nb", 0.2755, 0.7135, 0.7816], ["O", 0.5183, 0.9125, 0.8179], ["Nb", 0.9829, 0.6313, 0.7634], ["O", 0.4103, 0.3217, 0.7586], ["O", 0.0402, 0.1035, 0.7984], ["O", 0.4949, 0.7509, 0.882], ["O", 0.6376, 0.1943, 0.8847], ["O", 0.0085, 0.7901, 0.5934], ["O", 0.2359, 0.7374, 0.658], ["Nb", 0.1405, 0.8212, 0.6966], ["O", 0.7944, 0.2685, 0.7998], ["O", 0.9007, 0.0358, 0.6698], ["O", 0.1184, 0.1636, 0.9719], ["O", 0.5693, 0.0037, 0.3997], ["Nb", 0.5484, 0.1153, 0.6759], ["O", 0.4111, 0.5071, 0.4014], ["O", 0.3761, 0.871, 0.378], ["O", 0.9826, 0.556, 0.6292], ["Nb", 0.1324, 0.6216, 0.9288], ["O", 0.4797, 0.0008, 0.6467], ["O", 0.4294, 0.2404, 0.6848], ["O", 0.4612, 0.0486, 0.7212]]}, "definitions": "The barrier for holes is the channel's valence edge less the insulator's, and that for electrons is the insulator's conduction edge less the channel's. By our own rule, the glass's valence edge passes over one filled level for every 20 anions, which in oxides usually puts it 0.2 to 0.7 eV under the highest, and with nitrogen can put it further. Its conduction edge passes over up to as many empty levels that are spread over fewer than ten atoms.", "notes_on_the_results": {"why_null": "Most of this design's stacks have no gap, so charge can cross their interfaces and pin the line-up. The mean barriers are left null, as are those of each stack with no gap."}, "run_times": ["r²SCAN and HSE06 on the channel's crystal in our DFT code (8 atoms): 26 s on 16 vCPUs (Intel Xeon).", "melt, quench and vibrations of the glass with PET-MAD, 6 runs (99 atoms): 2,454 to 2,585 s each on 4 vCPUs (AMD EPYC).", "r²SCAN relaxation of the glass in our DFT code, 6 runs (99 atoms): 217 to 1,347 s each on 16 vCPUs (AMD EPYC, Intel Xeon).", "levels of the glass in our DFT code, once with HSE06 and twice with dielectric-dependent PBE0, 6 runs (99 atoms): 314 to 1,065 s each on 16 vCPUs (AMD EPYC, Intel Xeon).", "melt and quench of the insulator on the channel with PET-MAD, 10 runs (216 atoms): 656 to 1,357 s each on 16 vCPUs (AMD EPYC, Intel Xeon).", "r²SCAN relaxation of the stack in our DFT code, 10 runs (216 atoms): 137 to 649 s each on 16 vCPUs (AMD EPYC, Intel Xeon)."]}